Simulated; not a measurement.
{"reaction": "Zn(OiPr)2 + HF → ZnF(OiPr) + iPrOH", "what": "Exchange of OiPr in diisopropoxozinc with HF, in the gas", "ligands": {"OiPr": "isopropoxo"}, "about": "Each species is calculated as one uncharged molecule in vacuum, in its lowest form found, whatever its form in a real solid, liquid or vapour. Molecules are chosen to fill series, and some have never been made.", "series": ["Exchange of X in ZnX2 with HF, in the gas", "Exchange of OiPr in Zn(OiPr)2 with a co-reactant, in the gas"], "method": {"program": "The DFT code, in Gaussian basis sets, with all electrons and scalar relativity (X2C).", "structures": "Shapes, conformers and spins were searched with the learned potential OrbMol-v2. The lowest few of each spin were then relaxed in PBE0-D3(BJ), which also gave the harmonic vibrations. That used x2c-TZVPPall on C and H, and the energies' basis on other atoms.", "energies": "Single points on those structures, each with a search for lower electronic states, in x2c-TZVPPall (quadruple zeta from K on) with added diffuse functions, and with no counterpoise correction. Open shells are unrestricted, and so is a singlet where that lowers it. Each species has the spin that is lowest in ωB97M-V, which is the main method. ωB97M(2) is a double hybrid.", "CCSD(T)": "On restricted Hartree–Fock orbitals, in x2c-TZVPPall, plus MP2's change on going to x2c-QZVPPall with added diffuse functions. Hf to Hg instead have cc-pwCVTZ-PP and cc-pwCVQZ-PP, with core potentials. The valence is correlated, with any shells just under it, and the rest is frozen. It isn't extrapolated to a complete basis.", "thermal_terms": "An ideal gas at 1 bar, of rigid rotors with PBE0-D3(BJ)'s unscaled harmonic vibrations. The entropy of modes under about 100 cm⁻¹ is damped by Grimme's formula. Only one conformer counts, so entropies and free energies of floppy molecules are rough. All the methods share these terms, and the spin–orbit shift.", "charges_and_bond_orders": "Intrinsic charges and spin populations come from the DFT code's own form of intrinsic atomic orbitals, and bond orders are Wiberg–Mayer indices in similar orbitals.", "spin_orbit_coupling": "Only degenerate radicals' first-order lowering is counted, from their PBE0 orbitals, or for a free atom from the DFT code's built-in PBE atom."}, "check_against_measurements": "This reaction counts as unchecked, as the check had too few cases like it. On 30 measured exchange enthalpies (nearly all the mean, per ligand, of replacing all of a centre's halides, methyls or hydrides with HF or water), ωB97M-V is off by a mean of 5 kJ/mol (11%), and passes the marks that were set beforehand.", "check_of_the_search": "Of 139 random reactions that were searched again, with 2.5 times the effort and other random starts, 0 of 263 species and 2 of 32 saddles came out over 4 kJ/mol lower. The largest fall in a barrier was 41 kJ/mol (13%). The reaction enthalpies moved by a mean of 0.1 kJ/mol (0.04%). That leaves out 1 whose repeat hadn't ended.", "products_less_reactants": {"enthalpy_at_298_K_kJ_per_mol": {"ωB97M-V": -31.0, "PBE0-D3(BJ)": -28.5, "r²SCAN-D4": -28.8, "ωB97M(2)": -26.3, "CCSD(T)": -18.0}, "agreement": "The 5 values agree on its sign. They span 13 kJ/mol, or 42% of ωB97M-V's.", "its_parts_kJ_per_mol": {"ωB97M-V electronic energy": -34.6, "spin–orbit shift": 0.0, "PBE0-D3(BJ) zero-point energy": 7.8, "heating to 298 K": -4.2}, "PBE0-D3(BJ)_entropy_at_298_K_J_per_mol_K": 37, "ωB97M-V_Gibbs_energy_at_1_bar_kJ_per_mol": {"298 K": -42, "500 K": -52, "700 K": -62}, "D3(BJ)_dispersion's_part_of_PBE0's_value_kJ_per_mol": 7.1}, "barrier": {"path": "One step, in the reactant's spin, in which one molecule of the co-reactant binds to the centre, and passes a hydrogen to the leaving ligand's donor atom. No other mechanism was searched, and one may be faster. Any complex of the two reactants isn't calculated here. Where a Lewis acid meets a base such as NH3 or H2O, the barrier from their complex can be higher by 100 kJ/mol or more.", "search": "It's the lowest found in 40 tries with the learned potential OrbMol-v2, refined in PBE0-D3(BJ). Only the potential's own saddle, which lies close by, was followed downhill to both sides.", "check_against_measurements": "This kind of step is unchecked, as the check had no such case. A check on 9 measured activation energies (of β-hydride elimination from alkyls of B, Al and Ga, and of the decay of SiH4, Si2H6 and GeH4) missed its marks, as only 5 gave a saddle in PBE0. With ωB97M-V added for such saddles, 9 of the same cases give one, and ωB97M-V is off by a mean of 10 kJ/mol (6.3%), and most on Si2H6, whose saddle lies under its products. Its changes between like molecules are 83% off, and too few are clear for a verdict.", "notes": ["The saddle lies below the separate reactants, which first bind to each other.", "In enthalpy the saddle lies below the separate products, so parting those takes more than this barrier."], "from_the_separate_reactants_to_the_saddle_without_tunnelling": {"enthalpy_at_298_K_kJ_per_mol": {"ωB97M-V": -51.7, "PBE0-D3(BJ)": -53.3, "r²SCAN-D4": -60.0, "ωB97M(2)": -47.0, "CCSD(T)": -50.1}, "agreement": "The 5 values agree on its sign. They span 13 kJ/mol, or 25% of ωB97M-V's.", "its_parts_kJ_per_mol": {"ωB97M-V electronic energy": -48.5, "spin–orbit shift": 0.0, "PBE0-D3(BJ) zero-point energy": 2.1, "heating to 298 K": -5.3}, "PBE0-D3(BJ)_entropy_at_298_K_J_per_mol_K": -145, "ωB97M-V_Gibbs_energy_at_1_bar_kJ_per_mol": {"298 K": -8, "500 K": 22, "700 K": 53}, "D3(BJ)_dispersion's_part_of_PBE0's_value_kJ_per_mol": -5.2}, "saddle_in_PBE0-D3(BJ)": {"imaginary_wavenumber_cm⁻¹": 351, "breaking": [{"bond": "F–H", "length_Å": 1.112, "order": 0.41}, {"bond": "Zn–O", "length_Å": 1.869, "order": 0.32}], "forming": [{"bond": "O–H", "length_Å": 1.247, "order": 0.4}, {"bond": "Zn–F", "length_Å": 2.153, "order": 0.1}], "moving_hydrogen's_intrinsic_charge_e": 0.41, "centre's_intrinsic_charge_e": 1.45, "atoms_Å": "Zn 0.000 0.000 0.000; C 0.101 -3.254 -1.108; C 0.350 -2.069 -2.013; C -0.912 -1.599 -2.707; O 0.939 -1.019 -1.255; H 1.022 -3.559 -0.610; H -0.639 -3.002 -0.342; H -0.284 -4.103 -1.676; H 1.092 -2.347 -2.770; H -1.680 -1.337 -1.970; H -0.718 -0.723 -3.328; H -1.323 -2.386 -3.343; C -0.190 2.708 1.800; C -1.365 1.763 1.629; C -2.285 2.213 0.509; O -0.934 0.435 1.437; H 0.464 2.360 2.600; H 0.392 2.761 0.872; H -0.523 3.720 2.040; H -1.940 1.752 2.565; H -3.114 1.513 0.394; H -2.695 3.207 0.701; H -1.733 2.261 -0.438; F 0.831 1.218 -1.569; H 1.028 0.134 -1.722"}}, "rates": {"method": "Transition-state theory for this one path, with no tunnelling or recrossing, for a free precursor molecule in 100 Pa of the co-reactant. It's capped where the step or its reverse would outrun the collisions of hard spheres 5 Å across. Where the two bind by over about 90 kJ/mol, most of the precursor can be held as their complex, and reacts more slowly than this. It's the forward rate alone, in the high-pressure limit, so a small molecule at a reactor's pressure can be far slower, and a surface far faster. The rates aren't checked against measurements, and an error of 10 kJ/mol changes one 8-fold at 300 °C. The methods share their entropies, whose error can be tenfold too, and isn't in the spread.", "200 °C": "In every method it's at the cap that the reactants' meeting sets, 10^7.0 per s, so the energies don't limit it.", "300 °C": {"log10_of_the_rate_per_s": {"ωB97M-V": 6.9, "PBE0-D3(BJ)": 6.9, "r²SCAN-D4": 6.9, "ωB97M(2)": 6.6, "CCSD(T)": 6.9}, "spread_across_methods_in_powers_of_ten": 0.3, "at the cap that the reactants' meeting sets": ["ωB97M-V", "PBE0-D3(BJ)", "r²SCAN-D4"]}, "400 °C": {"log10_of_the_rate_per_s": {"ωB97M-V": 6.3, "PBE0-D3(BJ)": 6.5, "r²SCAN-D4": 6.9, "ωB97M(2)": 6.0, "CCSD(T)": 6.2}, "spread_across_methods_in_powers_of_ten": 0.9, "at the cap that the reactants' meeting sets": ["r²SCAN-D4"], "in_ωB97M-V": {"set_by": "the saddle", "ΔH_kJ_per_mol": -53, "log10_of_the_prefactor_of_exp(−ΔH/RT)_per_s": 2.2}}}, "species": [{"species": "Zn(OiPr)2", "name": "diisopropoxozinc", "formula": "C6H14O2Zn", "spin": "singlet", "starts_relaxed": {"by the learned potential": 36, "by DFT, until clearly higher": 3}, "in_PBE0-D3(BJ)": {"bonds_to_the_centre": [{"ligand": "OiPr", "count": 2, "distances_Å": {"Zn–O": 1.759}, "bond_order": 0.48, "relaxed_force_constant_N_per_m": 352, "ligand's_intrinsic_charge_e": -0.7}], "angles_degrees": {"O–Zn–O": [174]}, "centre's_charge_e": {"intrinsic": 1.4, "Bader": 1.21}, "dipole_moment_D": 1.53, "highest_filled_level_eV": -7.41, "orbital_gap_eV": 6.8, "zero_point_energy_kJ_per_mol": 513.1, "entropy_at_298_K_J_per_mol_K": 463, "strongest_harmonic_infrared_bands_[cm⁻¹,km/mol]": [[1010, 136], [1193, 232], [3023, 99], [3103, 161], [3133, 79]], "atoms_Å": "Zn 0.000 0.000 0.000; C 0.075 -2.822 -1.668; C 0.596 -1.517 -2.243; C -0.447 -0.834 -3.109; O 1.068 -0.661 -1.232; H 0.833 -3.289 -1.038; H -0.816 -2.637 -1.056; H -0.205 -3.525 -2.456; H 1.469 -1.743 -2.871; H -1.348 -0.623 -2.521; H -0.061 0.110 -3.497; H -0.743 -1.462 -3.953; C -0.759 3.013 1.053; C -1.665 1.815 1.273; C -2.742 1.727 0.208; O -0.926 0.621 1.361; H 0.017 3.049 1.818; H -0.272 2.945 0.072; H -1.319 3.951 1.080; H -2.156 1.932 2.249; H -3.370 0.850 0.372; H -3.379 2.614 0.205; H -2.286 1.644 -0.786"}}, {"species": "HF", "name": "hydrogen fluoride", "formula": "HF", "smiles": "F", "spin": "singlet"}, {"species": "ZnF(OiPr)", "name": "fluoro(isopropoxo)zinc", "formula": "C3H7FOZn", "spin": "singlet", "starts_relaxed": {"by the learned potential": 32, "by DFT, until clearly higher": 2}, "in_PBE0-D3(BJ)": {"bonds_to_the_centre": [{"ligand": "F", "count": 1, "distances_Å": {"Zn–F": 1.728}, "bond_order": 0.38, "relaxed_force_constant_N_per_m": 412, "ligand's_intrinsic_charge_e": -0.78}, {"ligand": "OiPr", "count": 1, "distances_Å": {"Zn–O": 1.752}, "bond_order": 0.52, "relaxed_force_constant_N_per_m": 361, "ligand's_intrinsic_charge_e": -0.68}], "angles_degrees": {"F–Zn–O": [175]}, "centre's_charge_e": {"intrinsic": 1.46, "Bader": 1.28}, "dipole_moment_D": 2.42, "highest_filled_level_eV": -7.81, "orbital_gap_eV": 6.62, "zero_point_energy_kJ_per_mol": 261.8, "entropy_at_298_K_J_per_mol_K": 370, "strongest_harmonic_infrared_bands_[cm⁻¹,km/mol]": [[734, 86], [1009, 63], [1195, 93], [3025, 50], [3105, 62]], "atoms_Å": "Zn 0.000 0.000 0.000; F -1.688 0.157 0.330; C 1.886 -0.357 -2.616; C 2.322 -0.835 -1.244; C 2.048 -2.314 -1.050; O 1.737 -0.064 -0.218; H 2.411 -0.888 -3.412; H 2.076 0.711 -2.727; H 0.812 -0.533 -2.756; H 3.403 -0.669 -1.148; H 0.976 -2.520 -1.167; H 2.581 -2.920 -1.786; H 2.352 -2.632 -0.053"}}, {"species": "iPrOH", "name": "isopropanol", "formula": "C3H8O", "smiles": "CC(C)O", "spin": "singlet"}], "run_times": ["search over shapes, conformers and spins, with the learned potential OrbMol-v2, 4 runs (2 to 23 atoms): 10 to 160 s each on 4 vCPUs (AMD EPYC).", "PBE0-D3(BJ) relaxations and vibrations, in the DFT code (23 atoms): 358 s on 8 vCPUs (AMD EPYC).", "single points in four functionals, with PBE0's charges and bond orders, in the DFT code, 2 runs (23 to 25 atoms): 170 to 198 s each on 8 vCPUs (AMD EPYC).", "PBE0-D3(BJ) relaxations and vibrations, in the DFT code, 3 runs (2 to 13 atoms): 4 to 177 s each on 4 vCPUs (AMD EPYC).", "single points in four functionals, with PBE0's charges and bond orders, in the DFT code, 3 runs (2 to 13 atoms): 9 to 128 s each on 4 vCPUs (AMD EPYC).", "CCSD(T) in a triple-zeta basis, and MP2 in a quadruple-zeta one, in the DFT code, 2 runs (23 to 25 atoms): 34 to 36 s each on one H200.", "CCSD(T) in a triple-zeta basis, and MP2 in a quadruple-zeta one, in the DFT code (2 atoms): 3 s on 4 vCPUs (AMD EPYC).", "CCSD(T) in a triple-zeta basis, and MP2 in a quadruple-zeta one, in the DFT code (13 atoms): 108 s on 16 vCPUs (AMD EPYC).", "CCSD(T) in a triple-zeta basis, and MP2 in a quadruple-zeta one, in the DFT code (12 atoms): 17 s on 8 vCPUs (AMD EPYC).", "search for the saddle point, with the learned potential OrbMol-v2 (25 atoms): 932 s on 4 vCPUs (AMD EPYC).", "PBE0-D3(BJ) saddle search and vibrations, in the DFT code (25 atoms): 233 s on 8 vCPUs (AMD EPYC)."]}